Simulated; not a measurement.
{"formula": "Cs2Li2ThTe4", "space_group": "C2/m", "property": "lattice thermal conductivity", "of": {"temperature_K": 600}, "method": {"name": "the phonons' Boltzmann equation with three-phonon, four-phonon and isotope scattering, and wave-like tunnelling between branches, on forces from r²SCAN+rVV10", "program": "The DFT code, phono3py 4.13 and FourPhonon 1.3, with our own scripts for the force constants", "known_error": "In our tests near 300 K, some in PBEsol, crystals that were too anharmonic for this method or had imaginary modes came out at 0.3 to 4 times the measured value."}, "notes": ["The crystal is taken as perfectly ordered, and any mixing of its elements on one kind of site, as in a solid solution, would usually lower the conductivity, and greatly if their masses differ widely.", "An element's sites are numbered in the order in which the structure lists them.", "Wavevectors q are in the reciprocal axes of the conventional cell.", "The vibrations are calculated without spin–orbit coupling, which can shift them with such heavy atoms.", "The remaining notes are on the crystal's structure and ground state.", "The gap in r²SCAN+rVV10 is typically 20 to 30% too narrow, by our tests.", "With spin–orbit coupling a gap in r²SCAN+rVV10 is usually too narrow, so it needn't be nearer the real one than the gap without."], "caution": "Some of these results are doubtful; see the notes after them.", "values": {"conductivity_W_per_m_K": null}, "structure": {"cell": {"a": 16.936, "b": 4.648, "c": 8.765, "beta": 109.05}, "sites": [["Cs", "4i", 0.1382, 0, 0.5637], ["Li", "4i", 0.3189, 0, 0.0142], ["Th", "2a", 0, 0, 0], ["Te", "4i", 0.1937, 0, 0.1644], ["Te", "4i", 0.483, 0, 0.2322]], "relaxed_in": "r²SCAN+rVV10", "starting_structure": "a calculated one from the Alexandria database"}, "ground_state": {"method": "r²SCAN+rVV10", "program": "dft", "energy_above_hull_meV_per_atom": 0, "magnetic_order": "none"}, "notes_on_the_results": {"notes": ["The conductivity isn't settled, since in displacements as large as thermal motion's at 600 K the cubic forces are 33.3% of the harmonic ones, and we trust force constants of the lattice at rest only up to 30%. Its phonons' widths are on average 5.0% of their frequencies. The fitted force constants give no imaginary phonon.", "The solution itself came to 0.60 W/(m K), as a mean over directions. That and the figures below may be far off, and count as no values. In our tests, crystals that were too anharmonic mostly came out at 0.4 to 0.9 times their measured conductivities, but CuI at 4 times. The force constants were fitted to the forces in 158 randomly displaced supercells, with Born charges found by perturbation theory with r²SCAN.", "By direction, the solution came to 0.57 W/(m K) along a, 0.80 along b and 0.46 along c, and its principal values are 0.44, 0.58 and 0.80. The lowest lies 8° from the normal to a and b.", "The heat capacity is 1.13 MJ/(m³ K). In displacements as large as classical thermal motion's, the cubic forces are 33% of the harmonic ones. The strongest bonds set that figure, which says little of a loosely held atom. Over all the modes, most of which carry little heat, the phonons' widths are on average 5.0% of their frequencies, and would be 3.0% without four-phonon scattering. Four-phonon collisions make 17% of the scattering of those that carry the heat.", "Half of the heat is carried by phonons below 30 cm⁻¹, and nine tenths below 72, in a spectrum that reaches 345 and whose widest gap runs from 152 to 269. Half is carried by free paths of over 8.4 nm, in modes that hold 1.6% of the heat capacity. Half is carried by phonons that are faster than 1.4 km/s, and half by those that live longer than 6.0 ps. These medians follow whichever modes still carry the heat, so more scattering can raise them.", "By frequency, in steps of 20 cm⁻¹ from zero, the shares of the heat are 31, 37, 18, 6, 1 and 2%, with 4% above 120. By branch, counted from the lowest at each wavevector, the first 6 carry 24, 23, 26, 3, 3 and 2%, and the other 21 together 18%.", "These are the 8 modes with the largest shares of the heat on this mesh of 1,050 wavevectors, each with its number of equivalent wavevectors, its frequency, speed and lifetime, and their joint share: branch 3 at q = (0, 1/15, 0), ×2, 14 cm⁻¹, 3.0 km/s, 42 ps, 3.1%; branch 1 at q = (1/5, 0, −1/7), ×2, 9 cm⁻¹, 1.5 km/s, 110 ps, 2.5%; branch 1 at q = (0, 1/15, 1/7), ×4, 11 cm⁻¹, 1.5 km/s, 62 ps, 2.1%; branch 3 at q = (1/5, 0, 0), ×2, 12 cm⁻¹, 2.9 km/s, 35 ps, 2.1%; branch 2 at q = (1/5, 1/15, 0), ×4, 11 cm⁻¹, 1.8 km/s, 42 ps, 1.8%; branch 3 at q = (0, 0, 1/7), ×2, 15 cm⁻¹, 2.6 km/s, 21 ps, 1.4%; branch 3 at q = (1/5, 1/15, 0), ×4, 19 cm⁻¹, 2.9 km/s, 11 ps, 1.3%; branch 2 at q = (0, 1/15, 0), ×2, 9 cm⁻¹, 1.8 km/s, 32 ps, 0.9%. The modes nearest Γ also stand for the longer waves that the mesh misses, so their shares, and those of the lowest frequencies, depend on the mesh. The four-phonon rates are sampled at random, so the lifetime and share of a mode that is scattered mostly that way can be far off.", "It would be 22% higher without four-phonon scattering, the same with one isotope of each element, and 1% lower by relaxation times, which treat every collision as resisting the flow. Tunnelling between modes gives 15% of it, or 0.09 W/(m K), which is left out of the shares of the heat above. Our own correction for the longest sound waves, which phono3py's mesh samples poorly, gives 9% of the conductivity. In grains of 100 nm, whose walls scatter every phonon, it is 0.52 W/(m K), or 87% as much. That includes 0.09 W/(m K) of tunnelling, which was calculated again with the walls' scattering added to the modes' widths. Of the heat in those grains, tunnelling aside, half is carried below 34 cm⁻¹ and nine tenths below 78, and the lowest three branches carry 69%. With tunnelling, the conductivity within such a grain is 0.50 W/(m K) along a, 0.70 along b and 0.39 along c. Tunnelling isn't calculated again for the mean values without four-phonon scattering and with one isotope of each element, but is held at 0.09 W/(m K).", "By the fitted force constants, the lowest optical mode at Γ is 45 cm⁻¹, moving the atoms mostly along b, with 92% of its kinetic energy on Cs; and the lowest mode of the waves that double the cell, at q = (0, 0, 1/2), is 21 cm⁻¹, moving the atoms mostly along b, with 54% of its kinetic energy on Te (30% on Te1 and 24% on Te2), 28% on Th and 16% on Cs. Under 40 cm⁻¹ the fit can be off by tens of cm⁻¹, and can hide a weak instability. A mode can be low because its atoms are heavy, so these shares needn't show which atom is held most loosely.", "At 600 K its phonons are strongly damped. Heat then also shifts their frequencies, which is left out, and can change the value by a third or more.", "A separate calculation of its harmonic spectrum, by frozen waves, found no imaginary mode at its own wavevectors."]}, "run_times": {"this_property": ["Drawing of randomly displaced supercells: 1 s on 4 vCPUs (AMD EPYC).", "r²SCAN+rVV10 single point, 162 runs: from 5 s (27 atoms, 2×2×2 k-mesh) to 47 s (45 atoms, 2×2×2 k-mesh) on 16 vCPUs, summing to 51 min.", "r²SCAN DFPT permittivity and Born charges with their ground state (9 atoms, 60 k-points, further k-points of its own for the field's response): 46 s on 16 vCPUs (Intel Xeon).", "phono3py and FourPhonon, phonon Boltzmann transport with three-phonon scattering and randomly sampled four-phonon processes, after a fit of force constants to given forces (9 atoms, 1,050 three-phonon q-points): 5.1 min on 16 vCPUs (AMD EPYC).", "Together these used 15 vCPU-hours."]}}